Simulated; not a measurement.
{"formula": "Li2ZnSnSe4", "space_group": "Pc", "property": "point defect", "of": {"defect": "F on Se's site", "site": ["Se", "2a", 0.382, 0.3277, 0.2515]}, "method": {"name": "r²SCAN supercell at one k-point, searched from several starting structures in PBEsol, corrected for its size, and set against HSE06's band edges", "program": "VASP 6.6.1, with our DFT code for the band edges and the permittivity, and pydefect 0.10.1 for the correction"}, "notes": ["F₂ is taken as no richer than at 1000 K and 1 bar, and all else is at 0 K.", "The remaining notes are on the crystal's structure and ground state.", "The gap in r²SCAN is typically 20 to 30% too narrow, by our tests."], "caution": "Some of these results are doubtful; see the notes after them.", "structure": {"cell": {"a": 6.732, "b": 7.068, "c": 10.738, "beta": 128.78}, "sites": [["Li", "2a", 0, 0.1598, 0], ["Li", "2a", 0.2534, 0.335, 0.755], ["Zn", "2a", 0.7475, 0.3249, 0.2509], ["Sn", "2a", 0.4995, 0.1729, 0.5028], ["Se", "2a", 0.1166, 0.1822, 0.4982], ["Se", "2a", 0.382, 0.3277, 0.2515], ["Se", "2a", 0.6275, 0.1673, 0.0086], ["Se", "2a", 0.8689, 0.3455, 0.7507]], "relaxed_in": "r²SCAN", "starting_structure": "a measured one from the Crystallography Open Database"}, "values": {"host_band_gap_eV": 2.57, "stable_charges": [1, -1], "further_charges_may_be_stable": true, "transition_levels": [{"charges": "+1/-1", "above_valence_band_eV": 1.35, "below_conduction_band_eV": 1.22}], "formation_energy_with_fermi_level_at_valence_band_top_eV": {"+1": 0.48, "0": 1.88, "-1": 3.18}, "formation_energy_with_fermi_level_in_mid_gap_eV": 1.76, "growth_for_these_energies": {"favours_the_defect": "most", "chemical_potentials_from_elements_at_0_K_eV": {"F": -4.21, "Se": -0.37}, "in_equilibrium_with": ["solid ZnSe from the Materials Project", "solid LiF from the Materials Project", "solid SnSe from the Materials Project"]}, "capture_of_a_carrier": {"charge_before": -1, "captures": "hole", "zero_phonon_line_eV": 1.3, "relaxation_energy_eV": 0.5, "mean_phonon_energy_meV": 23, "huang_rhys_factor": 21.4, "classical_barrier_to_nonradiative_capture_eV": 0.32, "emission_peak_if_radiative_eV": 0.8, "emission_width_at_300_K_eV": 0.39}}, "ground_state": {"method": "r²SCAN", "program": "our DFT code", "energy_above_hull_meV_per_atom": 0, "magnetic_order": "none"}, "notes_on_the_results": {"notes": ["Charges from +1 to −1 were calculated, in a supercell of 48 atoms whose images lie 9.8 Å apart. There, at one mean-value k-point, away from Γ, VASP relaxed 14 defect structures with PBEsol, and then, with r²SCAN, the best at each charge that the defect held. A relaxation stops, often at its first step in the second functional, once it is predicted to gain under 4 meV more in the first or 8 meV in the second, and that gain is counted. One that runs out of steps may have up to 50 meV left. The size correction (after Kumagai and Oba) uses a static permittivity of 7.5 to 8.3 by axis. Of three sites it is on the one that is lowest at a charge of +1, by 0.07 and 0.16 eV in PBEsol. Its other charges were started only there, and on another site its levels may differ. Of the four sites that Se has, only three were calculated.", "Aligned by the mean electrostatic potential, HSE06's valence-band top lies 0.31 eV below r²SCAN's, and its conduction-band bottom 0.19 eV above r²SCAN's, whose gap is 2.07 eV with the supercell's settings. These values leave out spin–orbit coupling, which narrows the ground state's gap by 0.10 eV. Unless it is said below, a deep level stays put while those edges move, so its depth changes by that edge's shift.", "The level (+1/−1) takes more than one electron at once, but there the charge 0 lies 0.05 eV higher, so near that a negative U isn't shown.", "At a charge of +1, it has 2 Li at 1.99 to 2.19 Å and 1 Sn at 2.11 Å, where Se had 1 Zn at 2.46 Å, 2 Li at 2.54 to 2.57 Å and 1 Sn at 2.54 Å (of which 1 Zn is now 4.15 Å away), and lies 0.8 Å off the site, and one Zn atom has moved 1.0 Å away from the defect's site. At a charge of −1, it has 2 Li at 1.85 to 1.88 Å and 1 Zn at 2.08 Å, where Se had 1 Zn at 2.46 Å, 2 Li at 2.54 to 2.57 Å and 1 Sn at 2.54 Å (of which 1 Sn is now 3.18 Å away), and lies 1.0 Å off the site, and one Li atom has moved 0.8 Å towards the defect's site.", "At a charge of −1 the defect can capture a hole from the valence-band top, which frees 1.30 eV. The atoms then move, by 4.7 amu^½ Å in mass-weighted distance, and give 0.50 eV to phonons, so the emission peaks at 0.80 eV. Of that relaxation, 0.08 eV is the correction for the cell's size, mostly for the ions' polarisation beyond it. The motion and its forces are only those within the cell. By the forces that set off that motion, the phonons' mean energy is 23 meV, and so the Huang–Rhys factor is 21. That makes the band 0.25 eV wide at half its height in the cold, and 0.39 eV at 300 K. The two states' parabolas cross 0.32 eV up, which is the classical barrier to capture without light. Any error in HSE06's gap passes into these energies. This capture is at the level (0/−1), 1.30 eV above the valence-band top and 1.27 eV below the conduction-band bottom. That isn't among the levels above, since the state at a charge of 0 misses being stable by 0.05 eV where it comes nearest. In that state, with one unpaired electron and 74% of the atoms' spin on one Sn and two Se, it has 2 Li at 1.89 Å and 1 Zn at 2.11 Å, where Se had 1 Zn at 2.46 Å, 2 Li at 2.54 to 2.57 Å and 1 Sn at 2.54 Å (of which 1 Sn is now 3.18 Å away), and lies 0.7 Å off the site, and 2 Li atoms have moved 0.6 to 0.8 Å towards the defect's site. Stiff modes rule the phonons' mean energy, so the Huang–Rhys factor is a lower bound. In our tests in GaN, this method's emission peaks were 0.15 to 0.9 eV too low.", "Only the nearest neighbours are listed, so longer bonds may be left out. HSE06 often makes so wide a gap too narrow, by a few tenths of an eV or, in the widest, by over 2 eV, so levels may lie further from one edge or both than is given, and one just inside the true gap may be missed. The edges' error also passes into the formation energies of charged states, and of those with a shallow or localised carrier."], "on_the_method": {"known_error": "Twenty donors' levels were 0.15 eV from measured ones on average, but the seven deeper than 0.1 eV were 0.4 off and the worst 1.4; formation energies were 0.5 eV off for Schottky and Frenkel pairs, nearly all in halides, and a like calculation of neutral oxygen vacancies was 0.8 eV off."}}, "run_times": {"this_property": ["Our DFT code, r²SCAN single point (16 atoms, 36 k-points): 26 s on 4 vCPUs (Intel Xeon).", "Our DFT code, HSE06 single point with band energies (16 atoms, 36 k-points, bands at 3 k-points): 4.6 min on 16 vCPUs (Intel Xeon).", "Our DFT code, r²SCAN single point with band energies (16 atoms, 54 k-points, bands at 4 k-points): 28 s on 4 vCPUs (Intel Xeon).", "Our DFT code, r²SCAN DFPT Γ-point phonons, permittivity and Born charges with their ground state (16 atoms, 36 k-points, further k-points of its own for the field's response): 2.0 min on 16 vCPUs (AMD EPYC).", "pydefect, finite-size charge corrections, 13 runs: 2 to 3 s each on 4 vCPUs (AMD EPYC), summing to 30 s.", "Its runs, timed or not, include those on the perfect crystal, and any on an element, but not those behind its hull of competing phases."]}}